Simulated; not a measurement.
{"property": "binding energies and charge levels of a defect pair", "host": "bulk 2H-WSe₂", "formula": "WSe2", "space_group": "P6_3/mmc", "defect": "Cl on a site of Se next to a vacancy of W", "symbol": "Cl_Se–v_W", "method": "The defects' values and the gaps are calculated by DFT, and not measured. The main ones are the hybrid HSE06's, with r²SCAN's beside them where those were obtained. The program is the DFT code, a plane-wave PAW code, at 420 eV, with one mean-value k-point in each supercell. In every functional the cell is held at the measured lattice, and the host's sites and the distances between them are r²SCAN's. At each charge r²SCAN relaxed many starts in the small cell (sites, bonds made or broken, spins and random moves), and the best of those in the main cell. HSE06 then relaxed the best few at the charges that might be stable, with further starts where a carrier might settle on one atom. Charged cells have Kumagai and Oba's correction (Phys. Rev. B 89, 195205), by our own code, with the static permittivity. Band edges are the perfect crystal's in the same functional, a hybrid's from a coarse mesh plus r²SCAN's change to a fine one, and they aren't shifted to the measured gap. As a check of the size, r²SCAN's lowest structures were relaxed again in the large cell. There is no spin–orbit coupling, dispersion term or vibrational energy. Each run's spin is collinear and fixed. Open shells with no net spin were tried only on dangling bonds in a covalent crystal, or where some moments had turned over by themselves. Holes on separate anions were mostly tried only with parallel spins, so their net spin is undecided.", "known_error": "Against 60 measured levels of pairs, most of them in Si and none a deep one in an oxide, this method's HSE06 missed by 0.09 eV on average and by at most 0.42, so close levels or spins may be in the wrong order, and 14 of the 60 came out metastable or at or beyond a band's edge. Against 18 measured binding energies HSE06 missed by 0.21 eV on average and by at most 0.74, nearly always binding too strongly. Other functionals' values weren't checked against measurements. Levels in wide-gap oxides and nitrides are probably less sure, since they move with the share of exact exchange. The large cell moved about 95% of r²SCAN's levels and bindings by 0.09 eV or less, though it tends to move a layered host's further. Searching 61 defects again, with three times the random moves, found a lower state in HSE06 for 5 of them, by 0.2 to 0.5 eV, and at 7 of 183 stable charges.", "definitions": "The two parts are nearest neighbours of their kinds of site, and an interstitial lies beside its partner or on an atom beside it. A binding energy is the separate parts' energy less the pair's, so it's positive where they attract. At a fixed charge the parts share it in the cheapest way that their counted states allow, which may leave a hole (h⁺) or an electron (e⁻) to the crystal. At a given Fermi level each has its own stable charge, and electrons come and go at that level. A neutral defect is the lowest of its neutral state and its charged ones with their carriers given to the crystal, at the band's edge or self-trapped. Each charge has the lowest sites, shape and spin that were found for it, so a level may join states on unlike sites. Levels are thermodynamic. Stable charges, structures and unlabelled values are HSE06's. A level at or just beyond an edge is of a localised state, and may lie inside the real gap, above all where HSE06's is too narrow. Another functional's values are for the same charges, from its own valence band, and may lie outside its own gap. They're left out where no such state was obtained in it, or its lowest isn't counted. A state isn't counted if a carrier has over 30% of its weight spread on the far half of the atoms, so shallow, hydrogen-like levels are missing, and such a donor or acceptor shows as charged across the gap. Nor is one in which the host breaks down at an extreme charge, by joining its anions with more holes than the parts bring or by further atoms leaving their sites, though most that have a milder charge's shape do count, as do most pairs with v_O at +2. Such states weren't searched in full. A state's energy is its cell's less the perfect cell's, with its electrons exchanged at the valence band's top and no reservoir for its atoms. Its nearest atoms are in Å from its middle. An atom's moment is the spin in its share of the cell, which can be a neighbour's dangling bond's. A small v is a vacancy.", "notes_with_values_in_HSE06_unless_they_name_another_method": ["Some of these results are doubtful; see the notes after them."], "band_gap_eV": {"HSE06": 1.45, "r2SCAN": 1.1}, "binding_energies": {"at_fixed_charge": [{"reaction": "Cl_Se(+1) + v_W(-1) → Cl_Se–v_W(0)", "binding_eV": {"HSE06": 1.71, "r2SCAN": 1.61, "r2SCAN_in_the_large_cell": 1.58}}, {"reaction": "Cl_Se(+1) + v_W(-2) → Cl_Se–v_W(-1)", "binding_eV": {"HSE06": 2.12, "r2SCAN": 1.99, "r2SCAN_in_the_large_cell": 1.9}}, {"reaction": "Cl_Se(0) + v_W(-2) → Cl_Se–v_W(-2)", "binding_eV": {"HSE06": 2.35}}], "by_fermi_level_in_HSE06": [{"fermi_level": "the valence band's top", "reaction": "Cl_Se(+1) + v_W(0) + e⁻ → Cl_Se–v_W(0)", "binding_eV": {"HSE06": 1.25}}, {"fermi_level": "mid-gap", "reaction": "Cl_Se(+1) + v_W(-1) + e⁻ → Cl_Se–v_W(-1)", "binding_eV": {"HSE06": 1.92}}, {"fermi_level": "the conduction band's bottom", "reaction": "Cl_Se(0) + v_W(-3) → Cl_Se–v_W(-2) + e⁻", "binding_eV": {"HSE06": 2.3}}], "between_neutral_defects_in_HSE06": {"binding_eV": {"HSE06": 2.5}, "with_their_carriers_in_the_crystal": []}}, "stable_charges_in_HSE06": [0, -1, -2], "charge_transition_levels": [{"transition": "(0/-1)", "above_valence_band_eV": {"HSE06": 0.51, "r2SCAN": 0.35, "r2SCAN_in_the_large_cell": 0.36}, "below_conduction_band_in_HSE06_eV": 0.93}, {"transition": "(-1/-2)", "above_valence_band_eV": {"HSE06": 1.02, "r2SCAN": 0.83, "r2SCAN_in_the_large_cell": 0.75}, "below_conduction_band_in_HSE06_eV": 0.43}], "levels_at_or_just_beyond_an_edge_in_HSE06": [{"transition": "(+1/0)", "above_valence_band_eV": {"HSE06": 0.0, "r2SCAN": -0.12, "r2SCAN_in_the_large_cell": -0.06}, "below_conduction_band_in_HSE06_eV": 1.44}, {"transition": "(-2/-3)", "above_valence_band_eV": {"HSE06": 1.5, "r2SCAN": 1.24, "r2SCAN_in_the_large_cell": 1.24}, "below_conduction_band_in_HSE06_eV": -0.05}], "parts_alone": {"Cl_Se": {"stable_charges_in_HSE06": [1, 0], "charge_transition_levels": [{"transition": "(+1/0)", "above_valence_band_eV": {"HSE06": 1.25}, "below_conduction_band_in_HSE06_eV": 0.2}], "levels_at_or_just_beyond_an_edge_in_HSE06": [{"transition": "(0/-1)", "above_valence_band_eV": {"HSE06": 1.5}, "below_conduction_band_in_HSE06_eV": -0.05}]}, "v_W": {"stable_charges_in_HSE06": [0, -1, -2, -3], "charge_transition_levels": [{"transition": "(0/-1)", "above_valence_band_eV": {"HSE06": 0.46, "r2SCAN": 0.32, "r2SCAN_in_the_large_cell": 0.32}, "below_conduction_band_in_HSE06_eV": 0.99}, {"transition": "(-1/-2)", "above_valence_band_eV": {"HSE06": 0.92, "r2SCAN": 0.73, "r2SCAN_in_the_large_cell": 0.69}, "below_conduction_band_in_HSE06_eV": 0.52}, {"transition": "(-2/-3)", "above_valence_band_eV": {"HSE06": 1.39, "r2SCAN": 1.19, "r2SCAN_in_the_large_cell": 1.12}, "below_conduction_band_in_HSE06_eV": 0.05}], "levels_at_or_just_beyond_an_edge_in_HSE06": [{"transition": "(+1/0)", "above_valence_band_eV": {"HSE06": -0.01, "r2SCAN": -0.21, "r2SCAN_in_the_large_cell": -0.17}, "below_conduction_band_in_HSE06_eV": 1.45}]}}, "states": [{"method": "HSE06", "charge": 2, "stable_for_fermi_levels_eV": null, "net_spin_μB": 1, "structure": "One Cl lies on a 3-fold site of Se, with 2 W at 2.44 Å and 1 Se at 3.14 Å. A 6-fold site of W is empty, 2.70 Å from the Cl. Its largest moments, in μB, are 0.44 on Se, 0.35 on Se, 0.17 on Se, 0.14 on Se, -0.10 on W and -0.10 on W.", "energy_eV": {"HSE06": 14781.592}, "of_which_Kumagai_Oba_correction_eV": 0.028}, {"method": "HSE06", "charge": 1, "stable_for_fermi_levels_eV": null, "net_spin_μB": 2, "structure": "One Cl lies on a 3-fold site of Se, with 2 W at 2.44 Å and 1 Se at 3.13 Å. A 6-fold site of W is empty, 2.65 Å from the Cl. Its largest moments, in μB, are 0.47 on Se, 0.41 on W, 0.31 on Se, 0.20 on Se, 0.20 on Se and 0.20 on W.", "energy_eV": {"HSE06": 14781.2}, "of_which_Kumagai_Oba_correction_eV": -0.113}, {"method": "HSE06", "charge": 0, "stable_for_fermi_levels_eV": [0.0, 0.51], "net_spin_μB": 1, "structure": "One Cl lies on a 3-fold site of Se, with 2 W at 2.44 Å and 1 Se at 3.10 Å. A 6-fold site of W is empty, 2.67 Å from the Cl. Its largest moments, in μB, are 0.38 on W, 0.20 on W, 0.14 on Se, 0.13 on Se and 0.13 on W.", "energy_eV": {"HSE06": 14781.204}, "of_which_Kumagai_Oba_correction_eV": 0, "nearest_atoms": ["Cl -0.89 0.52 -0.85", "Se -0.57 0.31 2.23", "W -0.77 2.32 0.79", "W -2.41 -0.46 0.80", "Se 0.86 -2.42 -0.71", "Se 2.52 0.45 -0.72", "Se 2.62 0.49 2.54", "Se 0.91 -2.52 2.54", "Se -2.41 3.29 -0.84", "Se -4.07 0.44 -0.85", "Se -2.35 -2.40 -0.82", "Se 0.91 3.27 -0.83", "W 4.21 -0.41 0.91", "W 2.48 -3.45 0.92", "W -0.73 -3.43 0.81", "W 2.58 2.36 0.83"], "next_state_found": {"method": "HSE06", "higher_by_eV": {"HSE06": 0.03}, "net_spin_μB": 3, "structure": "One Cl lies on a 3-fold site of Se, with 2 W at 2.44 Å and 1 Se at 3.12 Å. A 6-fold site of W is empty, 2.67 Å from the Cl. Its largest moments, in μB, are 0.44 on W, 0.42 on Se, 0.36 on Se, 0.36 on W, 0.31 on W and 0.30 on Se."}}, {"method": "HSE06", "charge": -1, "stable_for_fermi_levels_eV": [0.51, 1.02], "net_spin_μB": 0, "structure": "One Cl lies on a 3-fold site of Se, with 2 W at 2.44 Å and 1 Se at 3.10 Å. A 6-fold site of W is empty, 2.60 Å from the Cl. Its largest moments, in μB, are 0.32 on W, -0.31 on W, -0.24 on W and 0.23 on W. With opposed moments it may be a broken-symmetry stand-in, in which case the true spin state and the gaps to other spins may differ.", "energy_eV": {"HSE06": 14781.718}, "of_which_Kumagai_Oba_correction_eV": 0.362, "nearest_atoms": ["Cl -0.87 0.50 0.82", "Se -0.60 0.34 -2.26", "W -0.79 2.33 -0.80", "W -2.42 -0.48 -0.80", "Se 2.54 0.49 0.76", "Se 0.85 -2.45 0.78", "Se 0.88 -2.48 -2.49", "Se 2.60 0.51 -2.50", "Se -2.42 3.29 0.85", "Se -4.07 0.45 0.85", "Se -2.38 -2.39 0.84", "Se 0.88 3.28 0.84", "W 2.43 -3.45 -0.86", "W 4.20 -0.37 -0.86", "W -0.79 -3.40 -0.81", "W 2.55 2.40 -0.82"], "next_state_found": {"method": "HSE06", "higher_by_eV": {"HSE06": 0.0}, "net_spin_μB": 2, "structure": "One Cl lies on a 3-fold site of Se, with 2 W at 2.45 Å and 1 Se at 3.14 Å. A 6-fold site of W is empty, 2.59 Å from the Cl. Its largest moments, in μB, are 0.34 on W, 0.34 on W, 0.31 on W, 0.30 on W and 0.24 on Se."}}, {"method": "HSE06", "charge": -2, "stable_for_fermi_levels_eV": [1.02, 1.45], "net_spin_μB": 1, "structure": "One Cl lies on a 3-fold site of Se, with 2 W at 2.44 Å and 1 Se at 3.10 Å. A 6-fold site of W is empty, 2.60 Å from the Cl. Its largest moments, in μB, are -0.34 on W, 0.34 on W, 0.32 on W, 0.27 on Se, 0.24 on W and 0.15 on W. With opposed moments it may be a broken-symmetry stand-in, in which case the true spin state and the gaps to other spins may differ.", "energy_eV": {"HSE06": 14782.735}, "of_which_Kumagai_Oba_correction_eV": 0.975, "nearest_atoms": ["Cl 0.88 0.51 -0.81", "Se 0.64 0.38 2.28", "Se -0.86 -2.40 -0.71", "W 0.80 2.35 0.79", "W 2.44 -0.46 0.80", "Se -2.54 0.45 2.42", "Se -2.55 0.48 -0.83", "Se -0.86 -2.54 2.53", "Se 2.44 3.31 -0.86", "Se 4.08 0.46 -0.86", "Se 2.37 -2.39 -0.82", "Se -0.87 3.28 -0.86", "W -4.19 -0.40 0.83", "W -2.52 2.37 0.79", "W -2.44 -3.46 0.84", "W 0.77 -3.43 0.84"], "next_state_found": {"method": "HSE06", "higher_by_eV": {"HSE06": 0.05}, "net_spin_μB": 3, "structure": "One Cl lies on a 3-fold site of Se, with 2 W at 2.45 Å and 1 Se at 3.13 Å. A 6-fold site of W is empty, 2.60 Å from the Cl. Its largest moments, in μB, are 0.47 on W, 0.47 on W, 0.36 on W, 0.36 on W, 0.25 on W and 0.25 on W."}}, {"method": "HSE06", "charge": -3, "stable_for_fermi_levels_eV": null, "net_spin_μB": 2, "structure": "One Cl lies on a 3-fold site of Se, with 2 W at 2.45 Å and 1 Se at 3.11 Å. A 6-fold site of W is empty, 2.53 Å from the Cl. Its largest moments, in μB, are 0.48 on W, 0.36 on W, 0.32 on W, 0.20 on W and 0.16 on Se.", "energy_eV": {"HSE06": 14784.238}, "of_which_Kumagai_Oba_correction_eV": 1.832}, {"method": "HSE06", "charge": -4, "stable_for_fermi_levels_eV": null, "net_spin_μB": 1, "structure": "One Cl lies on a 3-fold site of Se, with 2 W at 2.45 Å and 1 Se at 3.13 Å. A 6-fold site of W is empty, 2.45 Å from the Cl. Its largest moments, in μB, are 0.33 on W, 0.32 on W, 0.13 on W and 0.11 on W.", "energy_eV": {"HSE06": 14786.17}, "of_which_Kumagai_Oba_correction_eV": 2.917}, {"method": "HSE06", "charge": -5, "stable_for_fermi_levels_eV": null, "net_spin_μB": 0, "structure": "One Cl lies on a 3-fold site of Se, with 2 W at 2.45 Å and 1 Se at 3.12 Å. A 6-fold site of W is empty, 2.45 Å from the Cl.", "energy_eV": {"HSE06": 14788.475}, "of_which_Kumagai_Oba_correction_eV": 4.153}], "search": {"charges_tried": [-5, -4, -3, -2, -1, 0, 1, 2, 3], "r2SCAN_relaxations_in_the_small_cell": 422, "r2SCAN_relaxations_in_the_main_cell": 35, "HSE06_relaxations": 19}, "host_crystal": {"lattice": "measured (Schutte et al., Journal of Solid State Chemistry, 1987, doi:10.1016/0022-4596(87)90057-0), with the atoms relaxed in r²SCAN", "primitive_cell_Å": ["3.2820 0.0000 0.0000", "-1.6410 2.8423 0.0000", "0.0000 0.0000 12.9600"], "atoms_Å": ["W 0.0000 1.8949 3.2400", "W 1.6410 0.9474 9.7200", "Se 0.0000 1.8949 8.0526", "Se 1.6410 0.9474 4.9074", "Se 1.6410 0.9474 1.5726", "Se 0.0000 1.8949 11.3874"], "static_permittivity_in_r2SCAN_xx_yy_zz": [14.7, 14.7, 6.8], "supercells": {"small": {"atoms": 72, "nearest_image_Å": 11.4}, "main": {"atoms": 120, "nearest_image_Å": 13.1, "matrix": [[0, -4, 0], [1, 0, 1], [-5, -3, 0]], "k_point": [0.23, 0.27, 0.25]}, "large": {"atoms": 240, "nearest_image_Å": 18.3}}}, "notes_on_the_results": {"notes_with_values_in_HSE06_unless_they_name_another_method": ["Cl_Se–v_W(+1) has another spin within 0.1 eV, so its spin is undecided.", "Cl_Se–v_W(0) has another spin within 0.1 eV, so its spin is undecided.", "Cl_Se–v_W(-1) has another spin within 0.1 eV, so its spin is undecided.", "Cl_Se–v_W(-2) has another spin within 0.1 eV, so its spin is undecided.", "Cl_Se–v_W(-3) has another spin within 0.1 eV, so its spin is undecided.", "Cl_Se–v_W(-3) fits a point charge poorly, so its correction may be off by 0.2 eV, by a rough estimate.", "v_W(+1) has another spin within 0.1 eV, so its spin is undecided.", "v_W(0) has another spin within 0.1 eV, so its spin is undecided.", "v_W(-1) has another spin within 0.1 eV, so its spin is undecided.", "v_W(-2) has another spin within 0.1 eV, so its spin is undecided.", "v_W(-3) has another spin within 0.1 eV, so its spin is undecided."]}, "run_times": ["search of many r²SCAN relaxations, four at a time, in the small cell, 14 runs (71 to 72 atoms): 1,628 to 4,009 s each on 16 vCPUs (AMD EPYC).", "r²SCAN relaxation, in the main cell, 42 runs: 88 to 526 s each on 8 vCPUs (AMD EPYC, Intel Xeon).", "HSE06 band edges, in the primitive cell (6 atoms): 15 s on 32 vCPUs (AMD EPYC).", "r²SCAN band edges, in the primitive cell, 2 runs (6 atoms): 6 to 10 s each on 32 vCPUs (AMD EPYC).", "HSE06 relaxation, in the main cell, 20 runs: 8 to 36 s each on one H100.", "r²SCAN relaxation, in the large cell, 6 runs: 6 to 17 s each on one H100."]}